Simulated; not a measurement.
{"title": "Diffusion of Ag through W, by vacancies", "series": ["Ag in elemental metals, on the host's site", "Guests in W, on the host's site"], "method": "Plane-wave PAW DFT in our DFT code, in a neutral periodic cell of the ideal crystal, of fixed size, at 0 K, with no zero-point energy or spin–orbit coupling. The learned potential PET-OMat-S 1.0 proposed starting structures, and gives none of the values. r²SCAN relaxed them with quicker settings: a 2×2×2 k-mesh, a smearing of 0.2 eV, coarser grids, larger cores for a host's late metals, and plane waves that fade out around 390 eV. r²SCAN's energies are single points at those structures, on a 5×5×5 mesh (interpolated from a coarser one) with that cutoff at 450 eV and a search for lower electronic and magnetic states, and are extrapolated from a smearing of 0.1 eV to none. PBEsol, RPBE and optB86b-vdW gave single points on the coarse mesh, with spin only where r²SCAN has moments and with those structures stretched to each one's own lattice, and take r²SCAN's correction for the mesh.", "search": "The potential found 3 forms and tried 18 paths between them. r²SCAN then made 4 relaxations, screened the saddles that could matter by single points, and made 3 climbing-image elastic bands, from bent starts. No saddle's vibrations were calculated. The search allows one vacancy, within 5.0 Å of the guest, and at most one host atom on a wrong site, so it leaves out clusters of vacancies. This is diffusion through the perfect lattice, while in a real film grain boundaries are often much faster.", "definitions": "The migration barrier is the highest saddle of the lowest path found on which the guest can travel without end, over the defect's lowest form. The pair has to travel as a whole, so the vacancy must also get round the guest, or leave it and come back. A binding energy is positive where the two attract. The activation energies are the highest saddle over the lone guest on its site, with and without the cost of making the vacancy, and hold at low temperature while few guests are paired. But where a vacancy costs less than the binding energy, most guests on these sites are paired in equilibrium, so the one with equilibrium vacancies counts from the pair, and equals the migration barrier. Clusters aren't allowed for. A guest that prefers another sort of site has to pay that difference too. A removed host atom joins the host. A relaxation volume is by how much the defect would swell a free crystal, and directions are on the conventional cell's three axes.", "known_errors": "Against measurements, the main method's activation energies were 7% off on average (0.23 eV, and at worst 32% too low, for Pt in Pt) for self-diffusion in 9 metals, and 6% off on average (0.22 eV, and at worst 17% too high, for Al in Zr) for 14 solutes in Ni, W, Ti and Zr. Differences between guests in one host were off by 0.28 eV, which is 74% of their mean size, and 10 of the 11 over 0.3 eV had the right sign. That misses our mark for the differences. The barrier wasn't checked apart from the other terms. In tests, a final mesh 1.6 times as dense moved 9 barriers by 0.01 eV on average (0.4% of their size, and 0.03 eV at most), and 21 vacancies' formation energies by 0.03 eV on average (1.4% of their size, and 0.13 eV at most). Cells of twice the size moved 14 barriers by 0.09 eV on average (3.0% of their size, and 0.39 eV at most), and 12 vacancies' formation energies by 0.07 eV on average (2.3% of their size, and 0.29 eV at most). VASP in our DFT code's place moved 7 barriers by 0.01 eV on average (0.3% of their size, and 0.02 eV at most), and 4 vacancies' formation energies by 0.01 eV on average (0.3% of their size, and 0.02 eV at most). The search can miss a lower path or form. Of 53 routes that a test searched again, twice as hard and with other potentials, 4 ended with a saddle or a resting form over 0.1 eV lower, and 2 with one that much higher, by up to 23% of the barrier. Binding energies are less sure in proportion. The denser mesh moved 7 of them by 0.03 eV on average (9% of their size, and 0.06 eV at most), and the larger cells moved 10 by 0.04 eV (10%, and 0.14 eV at most).", "host": {"name": "W", "structure": "body-centred cubic", "space_group": "Im-3m (229)", "r²SCAN lattice constants, Å": [3.169, 3.169, 3.169], "r²SCAN bulk modulus, GPa": 319, "supercell": "108 sites, at least 13.44 Å from their images"}, "values": {"migration barrier, eV": {"r²SCAN": 1.97, "PBEsol": 1.81, "RPBE": 1.73, "optB86b-vdW": 1.76}, "vacancy's formation energy, eV": {"r²SCAN": 3.61, "PBEsol": 3.42, "RPBE": 3.24, "optB86b-vdW": 3.28}, "activation energy with equilibrium vacancies, eV": {"r²SCAN": 4.95, "PBEsol": 4.64, "RPBE": 4.38, "optB86b-vdW": 4.48}, "binding energy of the lowest pair, eV": {"r²SCAN": 0.62, "PBEsol": 0.59, "RPBE": 0.59, "optB86b-vdW": 0.56}, "activation energy at a fixed concentration of vacancies, eV": {"r²SCAN": 1.34, "PBEsol": 1.22, "RPBE": 1.14, "optB86b-vdW": 1.2}, "r²SCAN binding energy of a pair 4.48 Å apart, partly with the quicker settings, eV": -0.01, "the path's highest hop that moves the guest": {"in which": "the guest moves 2.19 Å", "its top over the lowest pair, eV": {"r²SCAN": 0.72, "PBEsol": 0.61, "RPBE": 0.59, "optB86b-vdW": 0.56}}, "directions": "That barrier is for travel in all three dimensions.", "agreement": "r²SCAN, PBEsol, RPBE and optB86b-vdW put the migration barrier from 1.73 to 1.97 eV, a spread of 12% of r²SCAN's value."}, "rates": {"about": "Each is log₁₀ of a rate in s⁻¹, as ν exp(−E/kT) with that functional's energy. ν is 2.7 THz, the frequency in a sine-shaped well of the limiting hop's r²SCAN height, length and mass. That leaves out the entropy and the number of equivalent hops, which can add two or more decades, and an error of 0.1 eV is 0.75 decades at 400 °C.", "one pair's passages over the highest saddle": {"100 °C": {"r²SCAN": -14.1, "PBEsol": -12.0, "RPBE": -11.0, "optB86b-vdW": -11.4}, "400 °C": {"r²SCAN": -2.3, "PBEsol": -1.1, "RPBE": -0.5, "optB86b-vdW": -0.8}, "800 °C": {"r²SCAN": 3.2, "PBEsol": 3.9, "RPBE": 4.3, "optB86b-vdW": 4.1}}, "one guest atom's, with equilibrium vacancies": {"100 °C": {"r²SCAN": -54.5, "PBEsol": -50.2, "RPBE": -46.7, "optB86b-vdW": -48.1}, "400 °C": {"r²SCAN": -24.7, "PBEsol": -22.3, "RPBE": -20.4, "optB86b-vdW": -21.1}, "800 °C": {"r²SCAN": -10.8, "PBEsol": -9.4, "RPBE": -8.1, "optB86b-vdW": -8.6}}}, "the lowest form, in r²SCAN": {"form": "The guest is on a site of W, 0.28 Å from its centre. Empty site: W (2.5 Å from the guest).", "guest's nearest atoms' distances, Å": {"W": [2.72, 2.72, 2.72, 2.85, 2.85, 2.85, 2.98, 2.98, 2.98, 3.02, 3.31, 3.31, 3.31]}, "guest's Bader charge, e": -0.48, "guest's Bader volume, Å³": 16.9, "guest's moment, μB": 0.0, "relaxation volume, Å³": -4.6, "atoms around the guest (x y z from it, Å)": "W 1.78 -1.46 -1.46; W -1.46 -1.46 1.78; W -1.46 1.78 -1.46; W 1.74 -1.43 1.74; W 1.74 1.74 -1.43; W -1.43 1.74 1.74; W -2.97 0.14 0.14; W 0.14 -2.98 0.14; W 0.14 0.14 -2.98; W 1.74 1.74 1.74; W 0.16 3.30 0.16; W 0.16 0.16 3.30; W 3.31 0.16 0.16"}, "the highest saddle, in r²SCAN": {"on a hop in which": "an atom of W moves 2.67 Å", "that atom's nearest atoms' distances, Å": {"W": [2.67, 2.68, 2.68, 2.68, 2.69, 2.7, 3.31, 3.32, 3.33], "Ag": [3.16]}, "guest's nearest atoms' distances, Å": {"W": [2.7, 2.71, 2.71, 2.9, 2.9, 2.91, 2.95, 2.95, 2.96, 3.14, 3.16, 3.38, 3.41, 3.41]}, "guest's Bader charge, e": -0.44, "guest's Bader volume, Å³": 16.5, "guest's moment, μB": 0.0, "relaxation volume, Å³": -3.6, "atoms around the guest (x y z from it, Å)": "W -1.35 1.92 -1.35; W 1.87 -1.40 -1.36; W -1.36 -1.40 1.88; W 1.84 1.80 -1.33; W -1.33 1.80 1.84; W 1.82 -1.36 1.82; W -2.92 0.23 0.27; W 0.27 0.24 -2.93; W 0.24 -2.94 0.24; W 1.82 1.79 1.83; W -2.22 -0.48 -2.21; W 0.25 3.37 0.25; W 3.39 0.22 0.25; W 0.25 0.22 3.40"}, "path": {"about": "Energies here are r²SCAN's with the quicker settings, over form A, which is the lowest with the final ones. These hops can be repeated without end, and each round advances the guest by 0.91 Å along [1 1 -1] on average.", "forms": {"A": {"energy, eV": 0.0, "form": "The guest is on a site of W, 0.28 Å from its centre. Empty site: W (2.5 Å from the guest)."}, "B": {"energy, eV": 0.63, "form": "The guest is on a site of W, 0.01 Å from its centre. Empty site: W (4.5 Å from the guest)."}}, "hops": [{"from": "A", "to": "B", "in which": "an atom of W moves 2.67 Å", "top, eV": 1.92}, {"from": "B", "to": "A", "in which": "an atom of W moves 2.67 Å", "top, eV": 1.92}, {"from": "A", "to": "A", "in which": "the guest moves 2.19 Å", "top, eV": 0.68}]}, "run_times": ["r²SCAN relaxation of the perfect supercell, in our DFT code (108 atoms): 88 s on 16 vCPUs (AMD EPYC).", "r²SCAN single points at the full cutoff, on the fine mesh with a search for lower electronic states, and on the coarse mesh, in our DFT code, 2 runs (107 to 108 atoms): 497 to 928 s each on 32 vCPUs (AMD EPYC).", "single points in PBEsol, RPBE, optB86b-vdW, in our DFT code, 4 runs (107 to 108 atoms): 181 to 1,030 s each on 8 vCPUs (AMD EPYC).", "relaxations of a reference crystal or molecule in each functional, in our DFT code, 4 runs (1 to 4 atoms): 5 to 11 s each on 8 vCPUs (AMD EPYC).", "a search for forms and paths with the learned potential PET-OMat-S 1.0, which only proposes structures (107 atoms): 208 s on 8 vCPUs (AMD EPYC).", "a stretch of the search for the lowest path, which is many r²SCAN relaxations and elastic bands, in our DFT code (107 atoms): 1,750 s on 16 vCPUs (AMD EPYC).", "r²SCAN single points at the full cutoff, on the fine mesh with a search for lower electronic states, and on the coarse mesh, in our DFT code, 4 runs (107 to 108 atoms): 911 to 1,544 s each on 16 vCPUs (AMD EPYC).", "a search for single sites' forms with the learned potential PET-OMat-S 1.0, which only proposes structures, 2 runs (107 to 108 atoms): 45 to 94 s each on 4 vCPUs (AMD EPYC).", "r²SCAN relaxations of one site, in our DFT code, 2 runs (107 to 108 atoms): 174 to 191 s each on 8 vCPUs (AMD EPYC)."]}